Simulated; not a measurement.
{"formula": "InGaAlSb3", "space_group": "Imm2", "property": "point defect", "of": {"defect": "Si on Ga's site"}, "method": {"name": "HSE06 supercell at one k-point, with the atoms held where r²SCAN+rVV10 left them after a search in PBEsol, and corrected for its size", "program": "VASP 6.6.1, with our DFT code for the band gap and the permittivities, and pydefect 0.10.1 for the correction"}, "notes": ["Charges from +1 to −3 were calculated, in a supercell of 54 atoms whose images lie 13.3 Å apart. There, at one mean-value k-point, away from Γ, VASP relaxed 22 defect structures with PBEsol, and then, with r²SCAN+rVV10, the best at each charge that the defect held. A relaxation stops, often at its first step in the second functional, once it is predicted to gain under 4 meV more in the first or 8 meV in the second, and that gain is counted. One that runs out of steps may have up to 50 meV left. The size correction (after Kumagai and Oba) uses a static permittivity of 14.6 to 14.9 by axis.", "Only the nearest neighbours are listed, so longer bonds may be left out.", "A shallow level's depth isn't the hybrid's own, since the model takes its mass and permittivity from the study in r²SCAN.", "The remaining notes are on the crystal's structure and ground state.", "Without spin–orbit coupling, a narrow gap in r²SCAN+rVV10 of a compound of Sb, Te, Hg or Tl can be too wide as well as too narrow.", "With spin–orbit coupling a gap in r²SCAN+rVV10 is usually too narrow, so it needn't be nearer the real one than the gap without."], "values": {"host_band_gap_eV": 0.95, "stable_charges": [1, 0], "transition_levels": [{"charges": "+1/0", "above_valence_band_eV": 0.95, "below_conduction_band_eV": 0.0, "kind": "shallow donor"}]}, "structure": {"cell": {"a": 4.417, "b": 4.424, "c": 18.834}, "sites": [["In", "2a", 0, 0, 0], ["Ga", "2a", 0, 0, 0.3305], ["Al", "2a", 0, 0, 0.6705], ["Sb", "2b", 0, 0.5, 0.2509], ["Sb", "2b", 0, 0.5, 0.5911], ["Sb", "2b", 0, 0.5, 0.9095]], "relaxed_in": "r²SCAN+rVV10", "starting_structure": "a calculated one from the Materials Project"}, "ground_state": {"method": "r²SCAN+rVV10", "program": "our DFT code", "energy_above_hull_meV_per_atom": 13, "magnetic_order": "none"}, "notes_on_the_results": {"notes": ["VASP then ran HSE06 on three of the defect's structures and on the perfect cell, with the atoms held. Those are the states that were stable in r²SCAN or might become so, and the hybrid hasn't tested any other charge. The valence-band top is the perfect cell's highest level, moved by r²SCAN's step from its k-point to the true top, and the gap of 0.9 eV is HSE06's by our DFT code. These values leave out spin–orbit coupling, which narrows the ground state's gap by 0.20 eV.", "As the Fermi level rises through the gap, the defect's charge goes from +1 to 0. (+1/0) is shallow: no deeper state of its electron was found, and a hydrogen-like model with a calculated band mass of 0.088 free-electron masses binds it by under 0.01 eV. No negative state was found to be stable in the gap (though the crossing (+1/−1) lies only 0.34 eV inside the conduction band).", "Counting from the valence-band top, the study from r²SCAN+rVV10's energies, in the same gap, has (+1/0) shallow, under 0.01 eV from the conduction-band bottom by a hydrogen-like model.", "At a charge of +1, it has 4 Sb at 2.64 Å, where Ga had 4 Sb at 2.67 Å."], "on_the_method": {"known_error": "Twenty donors' levels were 0.13 eV from measured ones on average, but the eight deeper than 0.1 eV were 0.3 off and the worst 1.2."}}, "run_times": {"this_property": ["Our DFT code, r²SCAN single point, 2 runs (6 atoms): 11 s (48 k-points) and 31 s (200 k-points) on 4 vCPUs (AMD EPYC).", "Our DFT code, r²SCAN single point with band energies, 2 runs (6 atoms, 147 k-points): 13 s (bands at 4 k-points) and 29 s (bands at 110 k-points) on 4 vCPUs (AMD EPYC).", "Our DFT code, HSE06 single point with band energies (6 atoms, 72 k-points, bands at 2 k-points): 49 s on 16 vCPUs (AMD EPYC).", "Our DFT code, r²SCAN single point with band energies (6 atoms, 147 k-points, bands at 4 k-points): 10 s on 4 vCPUs (AMD EPYC).", "Our DFT code, r²SCAN DFPT Γ-point phonons, permittivity and Born charges with their ground state (6 atoms, 200 k-points, further k-points of its own for the field's response): 73 s on 16 vCPUs (AMD EPYC).", "pydefect, finite-size charge corrections, 32 runs: 1 to 3 s each on 4 vCPUs, summing to 75 s.", "Its runs, timed or not, include those on the perfect crystal, and the semilocal search for the defect's structures."]}}